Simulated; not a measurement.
{"formula": "TlUCl5", "space_group": "C2/c", "property": "orbital make-up of the electronic states", "method": {"name": "r²SCAN+U (U = 1 eV on uranium), with Löwdin's projections of the states", "program": "dft", "known_error": "We haven't tested it with a U on an f shell, and without a U another choice of orbitals often changes a share by 10 to 60% of itself, and typically moves a centre by 0.1 eV, or by 0.3 for an early metal's d and 0.7 for a metal's p."}, "notes": ["The DFT code projects the states on free atoms' orbitals, made orthogonal by Löwdin's method, and our own script averages over energy, so counts and shares are approximate.", "A shell's centre is the mean energy of the middle 80% of its filled states, over all its element's atoms, and its marks are the means around their 10% and 90% points. Its count includes its share of the bonds, so a formally empty shell has one too.", "Energies are from the valence-band top, and states are counted down to −12 eV, or −17 for Tl 6s, Tl 6p, U 6d and Cl 3p. A shell may have gaps between its marks, so its centre is a mean and needn't be a level. Weight in a distant band can pull a mark far out, and the centre too.", "The U lowers the filled states of the shell that it acts on and raises the empty ones, so these figures depend on its size.", "In reality the 5f states of U are much changed by spin–orbit coupling and by correlation, which are left out, so their figures are only a rough guide.", "The shares of the highest filled and the lowest empty state are means over any states that are degenerate with them. Those within 0.3 eV can differ, since a flatter band nearby can outweigh that state.", "The rest of the states lies in shells that aren't named, such as most elements' outer s, or in no orbital, as between the atoms. Most metals' empty p shells aren't projected on, so their neighbours' counts and shares take in part of that weight.", "The d shell of U is wide enough to take in part of the neighbours' states, so its weight in the filled states can be too high.", "These states are calculated without spin–orbit coupling, which would split Tl 6p.", "The remaining notes are on the crystal's structure and ground state.", "The ground state's moments on uranium are the spins alone, without the orbital moments that spin–orbit coupling brings. The real moments on uranium, and their order, may be quite different, or they may vanish.", "In our tests on UO₂, CeO₂ and CeF₃, the gap in r²SCAN+U was about 1 to 3 eV too narrow (against the measured gaps in Chen and Kaltsoyannis, J. Phys. Chem. C 126, 11426, 2022; Lukens et al., Chemical Science, 2023; and Itoh et al., Journal of Luminescence, 2009).", "With spin–orbit coupling a gap in r²SCAN+U is usually too narrow, so it needn't be nearer the real one than the gap without.", "r²SCAN+U can choose the wrong magnetic order, or give one to a crystal that really has none."], "caution": "The crystal's structure or ground state is in some doubt; see the notes after the results.", "values": {"filled_shells": {"Tl 6s": {"electrons_per_atom": 2.0, "centre_eV": -3.39, "lower_mark_eV": -4.6, "upper_mark_eV": -1.0}, "Tl 6p": {"electrons_per_atom": 0.6, "centre_eV": null, "lower_mark_eV": null, "upper_mark_eV": -1.9}, "U 6d": {"electrons_per_atom": 2.1, "centre_eV": null, "lower_mark_eV": null, "upper_mark_eV": -2.1}, "U 5f": {"electrons_per_atom": 2.8, "centre_eV": -0.66, "lower_mark_eV": -2.3, "upper_mark_eV": 0.0}, "Cl 3p": {"electrons_per_atom": 5.3, "centre_eV": -2.26, "lower_mark_eV": -3.6, "upper_mark_eV": -1.3}}, "shares_within_0.3_eV_of_the_valence_band_top_percent": {"U 5f": 85, "Cl 3p": 14, "the rest": 1}, "shares_within_0.3_eV_of_the_conduction_band_bottom_percent": {"U 5f": 91, "Cl 3p": 7, "Tl 6p": 1, "the rest": 1}, "shares_of_the_highest_filled_state_percent": {"U 5f": 81, "Cl 3p": 17, "Tl 6s": 2, "the rest": 1}, "shares_of_the_lowest_empty_state_percent": {"U 5f": 92, "Cl 3p": 7, "the rest": 1}}, "structure": {"cell": {"a": 11.925, "b": 8.185, "c": 10.807, "beta": 113.46}, "sites": [["Tl", "4e", 0, 0.4752, 0.25], ["U", "4a", 0, 0, 0], ["Cl", "4e", 0, 0.0681, 0.25], ["Cl", "8f", 0.0897, 0.2927, 1.0117], ["Cl", "8f", 0.2147, 0.1222, 0.6213]], "relaxed_in": "r²SCAN+U (U = 1 eV on uranium)", "starting_structure": "a calculated one from the Alexandria database"}, "ground_state": {"method": "r²SCAN+U", "program": "dft", "energy_above_hull_meV_per_atom": 32, "magnetic_order": "antiferromagnetic"}, "notes_on_the_results": {"notes": ["Part of Tl 6p lies far down, among the s bands, which pull its lower mark down to −14.3 eV, and can pull its centre too, which comes out at −4.83 eV, so neither is given as a value.", "Part of U 6d lies far down, among the s bands, which pull its lower mark down to −14.6 eV, and can pull its centre too, which comes out at −5.08 eV, so neither is given as a value.", "The remaining notes are on the crystal's structure and ground state.", "The electrons with a U may settle in several states, and this is the lowest that a search found in this cell."]}, "run_times": {"this_property": ["r²SCAN+U single point with density of states (14 atoms, 48 k-points, 486-point k-mesh for the density of states, spin-polarised): 4.8 min on 16 vCPUs (Intel Xeon)."]}}